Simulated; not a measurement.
{"material": "amorphous Ga₀.₇Sc₀.₃O₁.₅ on GaN", "family": "amorphous insulators on GaN and silicon carbide", "design": {"channel": "GaN", "host": "Ga", "guest": "Sc", "share": 0.3, "nitrogen": 0}, "what": "one cell of amorphous Ga₀.₇Sc₀.₃O₁.₅", "formula": "Ga32Sc14O69", "method": "Quenched from the melt with the learned potential PET-MAD, which also gave the vibrations, and relaxed with its cell in r²SCAN (our DFT code). The gap with vibrations is from one snapshot, so its difference from the gap at rest is noisy. A gap is at Γ. It passes over one filled level for every 20 anions, and up to as many empty ones that are spread over fewer than ten atoms. The optical permittivity is from r²SCAN in VASP.", "check_against_measurements": {"summary": "Barriers for holes were compared with 18 photoemission values from three groups, mostly of simple oxides on GaN. A change of insulator within one group's values was 0.63 eV off, against 1.03 eV for predicting no change, but among the metal oxides alone it was hardly better than predicting no change. Barriers for electrons failed the same check (1.6 eV off, no better than no change), and oxynitrides, the interface's own dipole and the other properties are unchecked.", "properties": {"barrier for holes": {"bar": "missed, with an error in a change of 0.63 eV, where 0.5 was allowed and predicting no change gives 1.03", "least_change_taken_as_resolved": "0.65 eV"}}, "failed": {"barrier for electrons": "an error in a change of 1.63 eV, against a bar of 0.50 and 1.60 for predicting no change"}}, "known_limit": "Against 12 measured cases on GaN and SiC, ten of this method's conduction edges were within about 0.8 eV, as often high as low. MgO's was about 3 eV too low, and that of an oxide of Al and Ti 1.5 eV too high. So a change in the barrier for electrons between insulators was no better than predicting none.", "caveats": ["By our own rule, a cell is partly crystallised if its cations' strongest Bragg peak is over half a perfect crystal's. Glassy ones have 0.15 to 0.4 of it, and some lie between.", "The hybrid's gaps of these glasses can miss those of real films by about 2 eV either way. Silica's is 9.9 eV against a measured 8.9 (Afanas'ev and Stesmans, 2000), and MgO's barriers on GaN are 2.3 eV for holes and 0.1 for electrons, against a measured 1.2 and 2.8 (Supardan and colleagues, 2019)."], "quench_ps": 14.7, "partly_crystallised": false, "density_g_cm3": 4.355, "optical_permittivity_zz": 3.387, "gap_ev": {"r2scan": 3.186, "hse06": 4.256, "dielectric_dependent_pbe0": 5.429, "dielectric_dependent_pbe0_with_vibrations": 5.288}, "cations": {"Ga": {"anions_around": 4.312, "median_bond_angstrom": 1.866}, "Sc": {"anions_around": 5.929, "median_bond_angstrom": 2.106}}, "largest_force_left_ev_angstrom": 0.021, "structure_from_learned_potential": {"lattice_angstrom": [[11.483, 0.0, 0.0], [0.0, 11.483, 0.0], [0.0, 0.0, 11.483]], "sites_fractional": [["Ga", 0.5524, 0.016, 0.3376], ["O", 0.3534, 0.7459, 0.9117], ["O", 0.7215, 0.7129, 0.5513], ["O", 0.4352, 0.3658, 0.5568], ["O", 0.4379, 0.983, 0.7858], ["O", 0.6826, 0.0988, 0.8013], ["Ga", 0.3022, 0.3383, 0.2636], ["Ga", 0.7581, 0.1901, 0.5713], ["O", 0.1286, 0.7239, 0.4138], ["Sc", 0.4783, 0.2472, 0.4193], ["O", 0.4774, 0.2461, 0.7866], ["O", 0.9567, 0.3771, 0.6515], ["Sc", 0.0574, 0.2381, 0.7154], ["Sc", 0.3902, 0.8232, 0.7162], ["Sc", 0.5468, 0.7244, 0.9485], ["O", 0.1085, 0.2067, 0.5418], ["O", 0.482, 0.5434, 0.967], ["Sc", 0.0644, 0.4807, 0.9254], ["O", 0.7353, 0.3985, 0.2839], ["O", 0.8435, 0.6526, 0.3102], ["Ga", 0.7337, 0.546, 0.2425], ["Ga", 0.9144, 0.9655, 0.3202], ["O", 0.6075, 0.8606, 0.363], ["O", 0.2689, 0.7039, 0.6523], ["Ga", 0.2009, 0.243, 0.0453], ["Ga", 0.2357, 0.8147, 0.004], ["O", 0.0302, 0.7991, 0.6723], ["O", 0.7249, 0.3117, 0.6706], ["O", 0.0962, 0.109, 0.0628], ["O", 0.9085, 0.2189, 0.8239], ["O", 0.4801, 0.636, 0.5043], ["O", 0.6833, 0.3512, 0.9078], ["O", 0.2849, 0.5099, 0.2568], ["O", 0.8376, 0.0584, 0.2131], ["Ga", 0.5794, 0.7699, 0.4974], ["Ga", 0.8341, 0.3544, 0.7833], ["O", 0.4044, 0.7433, 0.2667], ["O", 0.5953, 0.6147, 0.2836], ["O", 0.7984, 0.5905, 0.1019], ["Ga", 0.3496, 0.8904, 0.231], ["Ga", 0.343, 0.5798, 0.9012], ["O", 0.1539, 0.3227, 0.187], ["Sc", 0.701, 0.7708, 0.7267], ["O", 0.0884, 0.5646, 0.7652], ["O", 0.1824, 0.4647, 0.5412], ["O", 0.4559, 0.388, 0.3168], ["Ga", 0.5626, 0.7658, 0.235], ["Ga", 0.5759, 0.992, 0.8662], ["O", 0.8324, 0.9049, 0.7202], ["O", 0.5556, 0.1017, 0.9869], ["Ga", 0.1299, 0.8188, 0.2913], ["Ga", 0.9781, 0.131, 0.1667], ["Ga", 0.2689, 0.3126, 0.5619], ["Sc", 0.4372, 0.5597, 0.3402], ["O", 0.5922, 0.1768, 0.5615], ["Ga", 0.474, 0.5744, 0.6551], ["O", 0.343, 0.2326, 0.1441], ["O", 0.0062, 0.3735, 0.3853], ["Ga", 0.8507, 0.7113, 0.4552], ["Ga", 0.9396, 0.9397, 0.5947], ["Ga", 0.5523, 0.3179, 0.661], ["O", 0.9455, 0.6001, 0.5373], ["Ga", 0.8271, 0.6062, 0.9391], ["O", 0.1415, 0.1002, 0.7834], ["O", 0.1177, 0.3286, 0.9377], ["O", 0.8756, 0.8782, 0.4529], ["O", 0.1257, 0.876, 0.9097], ["O", 0.2161, 0.5561, 0.9924], ["O", 0.4324, 0.0616, 0.4357], ["O", 0.3283, 0.1502, 0.6199], ["O", 0.0305, 0.0934, 0.3237], ["O", 0.4753, 0.9857, 0.2045], ["O", 0.2328, 0.9373, 0.3287], ["O", 0.8339, 0.2054, 0.431], ["O", 0.0361, 0.5344, 0.1526], ["O", 0.0857, 0.97, 0.5295], ["Ga", 0.2999, 0.185, 0.7819], ["O", 0.8918, 0.4688, 0.8835], ["Sc", 0.4686, 0.04, 0.6088], ["Sc", 0.233, 0.0617, 0.4834], ["Sc", 0.9594, 0.8303, 0.847], ["O", 0.5994, 0.7883, 0.0895], ["O", 0.9324, 0.9949, 0.9031], ["Sc", 0.1718, 0.8135, 0.5535], ["Sc", 0.9361, 0.6887, 0.1564], ["O", 0.3003, 0.1558, 0.9398], ["O", 0.8533, 0.6865, 0.7794], ["O", 0.6442, 0.8532, 0.8704], ["O", 0.9486, 0.7101, 0.981], ["O", 0.8823, 0.098, 0.6283], ["O", 0.2903, 0.2493, 0.4057], ["O", 0.5527, 0.879, 0.6112], ["O", 0.1754, 0.7407, 0.1449], ["Ga", 0.6018, 0.2183, 0.8852], ["Ga", 0.1959, 0.5796, 0.1513], ["O", 0.5793, 0.4716, 0.715], ["O", 0.35, 0.517, 0.7534], ["Sc", 0.7603, 0.2358, 0.2708], ["O", 0.6785, 0.6211, 0.8869], ["Ga", 0.5979, 0.4821, 0.8746], ["O", 0.3066, 0.9333, 0.0796], ["Ga", 0.2178, 0.5524, 0.6705], ["Ga", 0.9964, 0.2119, 0.4302], ["Ga", 0.974, 0.6458, 0.6871], ["Ga", 0.0909, 0.0366, 0.9182], ["O", 0.6098, 0.1626, 0.3185], ["O", 0.984, 0.8502, 0.2308], ["O", 0.5182, 0.7023, 0.7442], ["O", 0.3137, 0.921, 0.5842], ["Ga", 0.0184, 0.4533, 0.5244], ["Sc", 0.4028, 0.0885, 0.0706], ["O", 0.9137, 0.2778, 0.1726], ["Ga", 0.0146, 0.39, 0.2237], ["Ga", 0.8419, 0.0708, 0.7917], ["O", 0.22, 0.317, 0.72]]}, "structure_after_r2scan": {"lattice_angstrom": [[11.544, -0.074, 0.143], [-0.074, 11.41, 0.053], [0.143, 0.053, 11.479]], "sites_fractional": [["Ga", 0.5484, 0.0169, 0.3354], ["O", 0.355, 0.7482, 0.9068], ["O", 0.7226, 0.7146, 0.5504], ["O", 0.4388, 0.3714, 0.5563], ["O", 0.4393, 0.9801, 0.7843], ["O", 0.6842, 0.0966, 0.7973], ["Ga", 0.3034, 0.3386, 0.2637], ["Ga", 0.7596, 0.1903, 0.5744], ["O", 0.1127, 0.7268, 0.4162], ["Sc", 0.4824, 0.2519, 0.4159], ["O", 0.479, 0.2426, 0.7824], ["O", 0.9604, 0.377, 0.6537], ["Sc", 0.0558, 0.2344, 0.7102], ["Sc", 0.3918, 0.822, 0.7113], ["Sc", 0.5433, 0.723, 0.9449], ["O", 0.1088, 0.2066, 0.5388], ["O", 0.4762, 0.5412, 0.9649], ["Sc", 0.06, 0.4902, 0.9359], ["O", 0.7315, 0.3983, 0.2916], ["O", 0.8463, 0.65, 0.3119], ["Ga", 0.734, 0.5462, 0.2467], ["Ga", 0.9095, 0.9649, 0.3181], ["O", 0.6068, 0.8625, 0.3576], ["O", 0.2702, 0.7024, 0.6469], ["Ga", 0.2028, 0.2457, 0.049], ["Ga", 0.2357, 0.8125, 0.0022], ["O", 0.033, 0.7952, 0.674], ["O", 0.7287, 0.3124, 0.673], ["O", 0.0948, 0.1103, 0.0627], ["O", 0.9092, 0.2162, 0.8243], ["O", 0.4837, 0.6362, 0.5022], ["O", 0.6784, 0.3495, 0.9099], ["O", 0.285, 0.5098, 0.2562], ["O", 0.8348, 0.0585, 0.2124], ["Ga", 0.5833, 0.7715, 0.4951], ["Ga", 0.838, 0.3534, 0.7834], ["O", 0.4029, 0.7415, 0.2675], ["O", 0.5958, 0.617, 0.2811], ["O", 0.7979, 0.5939, 0.1043], ["Ga", 0.3467, 0.8875, 0.2294], ["Ga", 0.3412, 0.5806, 0.8986], ["O", 0.1541, 0.3157, 0.1966], ["Sc", 0.7057, 0.763, 0.7272], ["O", 0.0893, 0.5639, 0.7688], ["O", 0.1849, 0.4665, 0.5398], ["O", 0.4569, 0.391, 0.3126], ["Ga", 0.5611, 0.7675, 0.232], ["Ga", 0.5755, 0.9881, 0.863], ["O", 0.8358, 0.902, 0.7199], ["O", 0.5528, 0.0974, 0.9829], ["Ga", 0.1237, 0.8223, 0.2928], ["Ga", 0.9765, 0.1327, 0.1668], ["Ga", 0.2731, 0.3153, 0.5618], ["Sc", 0.4369, 0.562, 0.3401], ["O", 0.5945, 0.1823, 0.5595], ["Ga", 0.4761, 0.5717, 0.6522], ["O", 0.3442, 0.2343, 0.1437], ["O", 0.004, 0.3725, 0.3877], ["Ga", 0.8565, 0.7087, 0.4566], ["Ga", 0.9407, 0.9396, 0.5934], ["Ga", 0.5554, 0.3199, 0.6584], ["O", 0.9428, 0.5959, 0.5411], ["Ga", 0.8243, 0.6014, 0.9408], ["O", 0.1415, 0.1022, 0.7865], ["O", 0.1228, 0.3422, 0.9525], ["O", 0.8772, 0.8777, 0.4535], ["O", 0.1249, 0.8747, 0.913], ["O", 0.2136, 0.5711, 0.9929], ["O", 0.4326, 0.0662, 0.4372], ["O", 0.3282, 0.1537, 0.6212], ["O", 0.0259, 0.0919, 0.3219], ["O", 0.4694, 0.9893, 0.2053], ["O", 0.2327, 0.9343, 0.3324], ["O", 0.834, 0.2021, 0.4317], ["O", 0.0383, 0.533, 0.1532], ["O", 0.0878, 0.9707, 0.532], ["Ga", 0.2967, 0.1882, 0.7825], ["O", 0.8909, 0.4649, 0.8866], ["Sc", 0.4681, 0.0438, 0.6099], ["Sc", 0.2369, 0.0632, 0.4861], ["Sc", 0.9637, 0.8259, 0.847], ["O", 0.5871, 0.7939, 0.0842], ["O", 0.9324, 0.9906, 0.9023], ["Sc", 0.1726, 0.8135, 0.5525], ["Sc", 0.9395, 0.6877, 0.1559], ["O", 0.3003, 0.1605, 0.9399], ["O", 0.8543, 0.6823, 0.7813], ["O", 0.6449, 0.8504, 0.8652], ["O", 0.9556, 0.6975, 0.9779], ["O", 0.885, 0.099, 0.6279], ["O", 0.2948, 0.2514, 0.4079], ["O", 0.547, 0.8825, 0.6027], ["O", 0.1736, 0.7428, 0.1492], ["Ga", 0.6008, 0.2153, 0.8804], ["Ga", 0.1973, 0.5819, 0.1538], ["O", 0.581, 0.4722, 0.7148], ["O", 0.3498, 0.5167, 0.7523], ["Sc", 0.7621, 0.2365, 0.2734], ["O", 0.6771, 0.6183, 0.8898], ["Ga", 0.5944, 0.4793, 0.8751], ["O", 0.3056, 0.9315, 0.0784], ["Ga", 0.2182, 0.5498, 0.6724], ["Ga", 0.9962, 0.2086, 0.4311], ["Ga", 0.9762, 0.6405, 0.6892], ["Ga", 0.0887, 0.0354, 0.9209], ["O", 0.6091, 0.1638, 0.3151], ["O", 0.9815, 0.8519, 0.2276], ["O", 0.5203, 0.701, 0.7402], ["O", 0.3119, 0.9247, 0.586], ["Ga", 0.022, 0.4531, 0.5237], ["Sc", 0.4004, 0.0887, 0.0689], ["O", 0.9146, 0.2803, 0.1733], ["Ga", 0.0178, 0.3886, 0.2267], ["Ga", 0.8428, 0.0666, 0.7923], ["O", 0.2173, 0.3189, 0.7187]]}, "run_times": ["r²SCAN and HSE06 on the channel's crystal in our DFT code (4 atoms): 11 s on 16 vCPUs (Intel Xeon).", "melt, quench and vibrations of the glass with PET-MAD, 6 runs (115 atoms): 1,073 to 2,518 s each on 4 vCPUs (AMD EPYC, Intel Xeon).", "r²SCAN relaxation of the glass in our DFT code, 6 runs (115 atoms): 68 to 419 s each on 16 vCPUs (AMD EPYC, Intel Xeon).", "levels of the glass in our DFT code, once with HSE06 and twice with dielectric-dependent PBE0, 6 runs (115 atoms): 384 to 700 s each on 16 vCPUs (AMD EPYC, Intel Xeon).", "melt and quench of the insulator on the channel with PET-MAD, 10 runs (302 atoms): 812 to 4,090 s each on 16 vCPUs (AMD EPYC, Intel Xeon).", "r²SCAN relaxation of the stack in our DFT code, 10 runs (392 atoms): 371 to 760 s each on 16 vCPUs (AMD EPYC)."]}